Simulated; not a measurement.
{"formula": "La5P4S", "space_group": "I4/mmm", "property": "plasma frequency and Fermi velocity", "method": {"name": "r²SCAN+rVV10", "program": "The DFT code and BoltzTraP2 26.3.1", "known_error": "In our tests on 28 metals, its plasma frequencies missed the measured ones by 13% in the median and were mostly too high, most of all in the magnets Fe and FeSn, at 1.7 and 2.6 times the measured."}, "notes": ["BoltzTraP2 interpolated the bands from 198 irreducible k-points. The sums over the Fermi surface are at 300 K, without spin–orbit coupling. The plasma frequency is Drude's, unscreened. All electrons are taken to have one mean free path λ, which isn't calculated. Correlations that make electrons heavier are left out."], "structure": {"cell": {"a": 4.252, "c": 30.06}, "sites": [["La", "2a", 0, 0, 0], ["La", "4e", 0, 0, 0.2003], ["La", "4e", 0, 0, 0.3987], ["P", "4e", 0, 0, 0.0977], ["P", "4e", 0, 0, 0.3006], ["S", "2b", 0, 0, 0.5]], "relaxed_in": "r²SCAN+rVV10", "starting_structure": "a calculated one from the Alexandria database"}, "values": {"plasma_frequency_eV": 2.82, "rms_fermi_velocity_1e5_m_per_s": 6.34, "resistivity_times_mean_free_path_1e-16_ohm_m2": 39.7, "lowest_plasma_frequency_eV": 2.16, "highest_plasma_frequency_eV": 3.09, "resistivity_times_mean_free_path_along_best_axis_1e-16_ohm_m2": 33.2, "resistivity_times_mean_free_path_along_worst_axis_1e-16_ohm_m2": 65.4}, "ground_state": {"method": "r²SCAN+rVV10", "program": "dft", "energy_above_hull_meV_per_atom": 14, "magnetic_order": "none"}, "notes_on_the_results": {"notes": ["The plasma frequency is 3.09 eV in the ab plane and 2.16 along c, with a root mean square of 2.82. On their own k-mesh, these sums have 0.21 states per eV and atom at the Fermi level.", "The resistivity times λ is 33.2 × 10⁻¹⁶ Ω m² in the ab plane and 65.4 along c, with a harmonic mean of 39.7.", "The remaining notes are on the crystal's structure and ground state.", "Another structure of this formula, one from Alexandria in space group Immm, lies 10 meV per atom below the crystal."]}, "run_times": {"this_property": ["r²SCAN+rVV10 single point with band energies, 5 runs (10 atoms, 243 k-points): from 9 s (bands at 35 k-points) to 25 s (bands at 320 k-points) on 16 vCPUs (AMD EPYC), summing to 77 s.", "BoltzTraP2, band interpolation and Boltzmann transport, 3 runs (10 atoms, 4 bands): from 4 s (35 irreducible k-points) to 4 s (198 irreducible k-points) on 4 vCPUs (AMD EPYC), summing to 12 s.", "Together these used 21 vCPU-minutes."]}}